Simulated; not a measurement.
{"formula": "Hf3Pd4Bi4", "space_group": "I-42m", "property": "band gap", "method": {"name": "HSE06, without phonons or spin–orbit coupling, but for the values that name the coupling", "program": "dft", "known_error": "In our tests on nine compounds of Pd, Pt or Ir without moments, none an oxide, fluoride or chloride, HSE06 missed the measured gap by 0.3 eV on average, either way."}, "notes": ["HSE06's band edges were sought on its k-mesh, at points where the ground state's bands lie at or near their edges, and where its own levels pointed to a narrower gap. So a place that symmetry doesn't fix is usually taken from those bands, and is only rough.", "The change that spin–orbit coupling makes to the gap is from HSE06 made self-consistent with it.", "Coordinates of k are in the reciprocal axes of the conventional cell."], "structure": {"cell": {"a": 6.47, "c": 12.633}, "sites": [["Hf", "2a", 0, 0, 0], ["Hf", "4d", 0, 0.5, 0.25], ["Pd", "8i", 0.2327, 0.2327, 0.1304], ["Bi", "4c", 0, 0.5, 0], ["Bi", "4e", 0, 0, 0.2689]], "relaxed_in": "r²SCAN", "starting_structure": "a calculated one from the Open Quantum Materials Database"}, "values": {"band_gap_eV": 0.35, "gap_type": "indirect", "valence_top_at": "Γ", "conduction_bottom_at": "zone-boundary point k = (0, 0, 1)", "least_direct_gap_eV": 0.96, "least_direct_gap_at": "near k = (0.12, 0.12, 0)", "band_gap_with_spin_orbit_eV": 0.36, "least_direct_gap_with_spin_orbit_eV": 0.92}, "ground_state": {"method": "r²SCAN", "program": "dft", "energy_above_hull_meV_per_atom": 0, "band_gap_eV": 0.29, "band_gap_with_spin_orbit_eV": 0.28, "magnetic_order": "none"}, "notes_on_the_results": {"notes": ["The coupling changes the ground state's gap by at most a third, and on average narrows its direct gaps by under a third of the least one, so the bands are taken not to be inverted by it."]}, "run_times": {"this_property": ["HSE06 single point with band energies, 6 runs (11 atoms): from 36 s (32 k-points, bands at 6 k-points) to 88 s (75 k-points, bands at 10 k-points) on 16 vCPUs (AMD EPYC), summing to 5.5 min.", "HSE06+SOC single point with band energies, 3 runs (11 atoms, 75 k-points): from 4.2 min (bands at 3 k-points) to 7.1 min (bands at 10 k-points) on 32 vCPUs (AMD EPYC), summing to 18 min.", "Together these used 11 vCPU-hours."]}}